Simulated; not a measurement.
{"formula": "Pm2O3", "space_group": "P-3m1", "property": "orbital make-up of the electronic states", "method": {"name": "r²SCAN, with Löwdin's projections of the states", "program": "our DFT code", "known_error": "In our tests on 61 crystals, our DFT code and VASP agreed within 0.05 eV on a centre and 1 point on a share nine times in ten, but another choice of orbitals often changes a share by 10 to 60% of itself, and typically moves a centre by 0.1 eV, or by 0.3 for an early metal's d and 0.7 for a metal's p."}, "notes": ["Our DFT code projects the states on free atoms' orbitals, made orthogonal by Löwdin's method, and our own script averages over energy, so counts and shares are approximate.", "A shell's centre is the mean energy of the middle 80% of its filled states, over all its element's atoms, and its marks are the means around their 10% and 90% points. Its count includes its share of the bonds, so a formally empty shell has one too.", "What a shell has below the lowest energy that is counted, as in the 2s bands of N, O and F, is left out, so its count can be short.", "Energies are from the valence-band top, and states are counted down to −12 eV. A shell may have gaps between its marks, so its centre is a mean and needn't be a level. Weight in a distant band can pull a mark far out, and the centre too.", "The shares of the highest filled and the lowest empty state are means over any states that are degenerate with them. Those within 0.3 eV can differ, since a flatter band nearby can outweigh that state.", "The rest of the states lies in shells that aren't named, such as most elements' outer s, or in no orbital, as between the atoms. Most metals' empty p shells aren't projected on, so their neighbours' counts and shares take in part of that weight.", "The d shell of Pm is wide enough to take in part of the neighbours' states, so its weight in the filled states can be too high.", "The remaining notes are on the crystal's structure and ground state.", "A real form can lie above another if it is made at high pressure or temperature. DFT can also misrank two forms, as r²SCAN puts rutile above anatase, and hcp Co above bcc.", "Pm is calculated as trivalent, with its 4f electrons held in the core, so their moment and levels are left out. Its PAW file is pslibrary's, regenerated with an added f projector that was set by agreement with VASP.", "The gap in r²SCAN is usually too narrow, but the 4f levels that are left out, above all Pr's and Tb's, can really lie inside a wide gap, and make the real one narrower still."], "caution": "The crystal's structure or ground state is in some doubt; see the notes after the results.", "values": {"filled_shells": {"Pm 5d": {"electrons_per_atom": 1.3, "centre_eV": -2.11, "lower_mark_eV": -2.9, "upper_mark_eV": -0.8}, "O 2p": {"electrons_per_atom": 4.9, "centre_eV": -1.45, "lower_mark_eV": -2.7, "upper_mark_eV": -0.4}}, "shares_within_0.3_eV_of_the_valence_band_top_percent": {"O 2p": 94, "Pm 5d": 3, "the rest": 3}, "shares_within_0.3_eV_of_the_conduction_band_bottom_percent": {"Pm 5d": 84, "O 2p": 14, "the rest": 2}, "shares_of_the_highest_filled_state_percent": {"O 2p": 97, "Pm 5d": 1, "the rest": 2}, "shares_of_the_lowest_empty_state_percent": {"Pm 5d": 87, "O 2p": 11, "the rest": 2}}, "structure": {"cell": {"a": 3.812, "c": 5.983}, "sites": [["Pm", "2d", "1/3", "2/3", 0.2481], ["O", "1a", 0, 0, 0], ["O", "2d", "1/3", "2/3", 0.6455]], "relaxed_in": "r²SCAN", "starting_structure": "a calculated one from the Materials Project"}, "ground_state": {"method": "r²SCAN", "program": "our DFT code", "energy_above_hull_meV_per_atom": 11, "magnetic_order_without_4f_moments": "none"}, "notes_on_the_results": {"notes": ["The remaining notes are on the crystal's structure and ground state.", "The crystal lies 11 meV per atom above another structure of this formula, one from the Materials Project in space group Ia-3."]}, "run_times": {"this_property": ["Our DFT code, r²SCAN single point with density of states (5 atoms, 320 k-points, 2,890-point k-mesh for the density of states): 18 s on 4 vCPUs (AMD EPYC)."]}}